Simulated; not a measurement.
{"formula": "CdZnTe2", "space_group": "Cm", "property": "point defect", "of": {"defect": "Li on Zn's site", "site": ["Zn", "2a", 0.4921, 0, 0.4873]}, "method": {"name": "DD-RSH-CAM supercell at one k-point, with the atoms held where r²SCAN+rVV10 left them after a search in PBEsol, and corrected for its size", "program": "VASP 6.6.1, with our DFT code for the band gap and the permittivities, and pydefect 0.10.1 for the correction", "known_error": "Four deep acceptors' levels were 0.4 to 1.2 eV deeper than measured."}, "notes": ["Only the nearest neighbours are listed, so longer bonds may be left out.", "The remaining notes are on the crystal's structure and ground state.", "The gap in r²SCAN+rVV10 is typically 20 to 30% too narrow, by our tests.", "With spin–orbit coupling a gap in r²SCAN+rVV10 is usually too narrow, so it needn't be nearer the real one than the gap without."], "caution": "Some of these results are doubtful; see the notes after them.", "values": {"host_band_gap_eV": 2.29, "stable_charges": [0, -1], "transition_levels": [{"charges": "0/-1", "above_valence_band_eV": null, "below_conduction_band_eV": null}]}, "structure": {"cell": {"a": 16.469, "b": 4.433, "c": 7.714, "beta": 117.39}, "sites": [["Cd", "2a", 0, 0, 0], ["Cd", "2a", 0.2414, 0, 0.9093], ["Zn", "2a", 0.4921, 0, 0.4873], ["Zn", "2a", 0.7496, 0, 0.4172], ["Te", "2a", 0.0501, 0, 0.6985], ["Te", "2a", 0.3097, 0, 0.3185], ["Te", "2a", 0.5676, 0, 0.248], ["Te", "2a", 0.8088, 0, 0.7966]], "relaxed_in": "r²SCAN+rVV10", "starting_structure": "a calculated one from the Alexandria database"}, "ground_state": {"method": "r²SCAN+rVV10", "program": "our DFT code", "energy_above_hull_meV_per_atom": 19, "magnetic_order": "none"}, "notes_on_the_results": {"notes": ["Charges from +1 to −1 were calculated, in a supercell of 48 atoms whose images lie 10.6 Å apart. There, at one mean-value k-point, away from Γ, VASP relaxed eight defect structures with PBEsol, and then, with r²SCAN+rVV10, the best at each charge that the defect held. A relaxation stops, often at its first step in the second functional, once it is predicted to gain under 4 meV more in the first or 8 meV in the second, and that gain is counted. One that runs out of steps may have up to 50 meV left. The size correction (after Kumagai and Oba) uses a static permittivity of 10.0 to 10.6 by axis. Of two sites it is on the one that is lowest at a charge of −1, by 0.01 eV in PBEsol. Its other charges were started only there, and on another site its levels may differ.", "VASP then ran DD-RSH-CAM on three of the defect's structures and on the perfect cell, with the atoms held. Those are the states that were stable in r²SCAN or might become so, and the hybrid hasn't tested any other charge. The valence-band top is the perfect cell's highest level, moved by r²SCAN's step from its k-point to the true top, and the gap of 2.3 eV is DD-RSH-CAM's by our DFT code. These values leave out spin–orbit coupling, which narrows the ground state's gap by 0.25 eV. DD-RSH-CAM's share of exact exchange falls from 100% at short range to 13% at long range, which is the inverse of the crystal's electronic permittivity, and is half way between at 0.4 Å.", "A carrier that is widely spread in r²SCAN isn't shown to be localised in the hybrid. In so small a cell its exchange with itself and the size correction then make its level too deep, so that isn't settled. In our tests such acceptors came out 0.15 to 0.35 eV deeper than measured.", "As the Fermi level rises through the gap, the defect's charge goes from 0 to −1. (0/−1) isn't settled, and came out 0.22 eV above the valence-band top and 2.07 eV below the conduction-band bottom. No positive state was found to be stable in the gap (though the crossing (+1/0) lies only 0.16 eV inside the valence band).", "Counting from the valence-band top, the study from r²SCAN+rVV10's energies, in HSE06's gap of 1.8 eV, has (0/−1) shallow, about 0.066 eV from the valence-band top by a hydrogen-like model.", "At a charge of −1, it has 4 Te at 2.69 to 2.72 Å, where Zn had 4 Te at 2.66 Å. At a charge of 0, with one unpaired electron, it has 4 Te at 2.72 Å, where Zn had 4 Te at 2.66 Å.", "The remaining notes are on the crystal's structure and ground state.", "Another structure of this formula, one from the Materials Project in space group I-42d, lies 15 meV per atom below the crystal."]}, "run_times": {"this_property": ["Our DFT code, r²SCAN DFPT permittivity and Born charges with their ground state (8 atoms, 96 k-points, 450-point k-mesh for the density and further k-points of its own for the field's response): 2.1 min on 16 vCPUs (AMD EPYC).", "Our DFT code, RPA@r²SCAN dielectric matrix at one q-point with its ground state (8 atoms, 3 k-points, 1,043 empty bands, 150 eV screening cutoff): 31 s on 16 vCPUs (AMD EPYC).", "Our DFT code, DD-RSH-CAM single point (8 atoms, 72 k-points): 2.4 min on 16 vCPUs (AMD EPYC).", "Our DFT code, r²SCAN single point, 2 runs (8 atoms): 11 s (45 k-points) and 26 s (160 k-points) on 4 vCPUs (AMD EPYC).", "Our DFT code, r²SCAN single point with band energies, 2 runs (8 atoms, 45 k-points): 12 s (bands at 5 k-points) and 32 s (bands at 92 k-points) on 4 vCPUs (AMD EPYC).", "Our DFT code, HSE06 single point (8 atoms, 72 k-points): 2.5 min on 16 vCPUs (AMD EPYC).", "Our DFT code, r²SCAN single point with band energies (8 atoms, 80 k-points, bands at 4 k-points): 19 s on 4 vCPUs (AMD EPYC).", "Our DFT code, r²SCAN DFPT Γ-point phonons, permittivity and Born charges with their ground state (8 atoms, 96 k-points, 450-point k-mesh for the density and further k-points of its own for the field's response): 2.1 min on 16 vCPUs (AMD EPYC).", "pydefect, finite-size charge corrections, 11 runs: 2 to 3 s each on 4 vCPUs (AMD EPYC), summing to 31 s.", "Its runs, timed or not, include those on the perfect crystal, and the semilocal search for the defect's structures."]}}